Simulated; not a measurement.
{"formula": "C4H5CuN2S3", "space_group": "P2_1/c", "property": "spin–orbit splittings at the band edges", "method": {"name": "r²SCAN with spin–orbit coupling", "program": "dft", "known_error": "In our tests on 11 semiconductors with no atom heavier than tellurium, r²SCAN's split-off energies were typically 5% under the measured ones (in Carrier and Wei, arXiv:cond-mat/0403409), while its gaps are usually too narrow, and its spin splittings have had only one test against measurement (Sakano et al., arXiv:1205.3005)."}, "notes": ["The bands, and so the gap, were made self-consistent with spin–orbit coupling, with no atom moved.", "The crystal has an inversion, which with time reversal keeps every level twofold, so no band's spins are split.", "Coordinates of k are in the reciprocal axes of the conventional cell.", "The remaining notes are on the crystal's structure and ground state.", "r²SCAN+rVV10 puts Cu's and Ag's filled d levels too high, so such a compound's gap is typically 0.6 to 1.1 eV too narrow, and can close."], "structure": {"cell": {"a": 5.797, "b": 19.68, "c": 6.655, "beta": 105.34}, "sites": [["Cu", "4e", 0.1744, 0.2007, 0.2008], ["C", "4e", 0.2256, 0.142, 0.7883], ["C", "4e", 0.31, 0.6519, 0.2388], ["C", "4e", 0.3947, 0.0302, 0.6979], ["C", "4e", 0.4345, 0.59, 0.779], ["N", "4e", 0.4193, 0.1501, 0.722], ["N", "4e", 0.4948, 0.6776, 0.2449], ["H", "4e", 0.2952, 0.5874, 0.6314], ["H", "4e", 0.2964, 0.0208, 0.5363], ["H", "4e", 0.3493, 0.5933, 0.9062], ["H", "4e", 0.4761, 0.1975, 0.6975], ["H", "4e", 0.4837, 0.516, 0.2685], ["S", "4e", 0.0436, 0.2054, 0.8253], ["S", "4e", 0.0569, 0.8867, 0.7271], ["S", "4e", 0.1761, 0.0566, 0.8359]], "relaxed_in": "r²SCAN+rVV10", "starting_structure": "a measured one from the Crystallography Open Database"}, "values": {"r²SCAN_gap_without_the_coupling_eV": 1.92, "r²SCAN_gap_with_the_coupling_eV": 1.91, "valence_top_at": "zone-boundary point k = (0.5, 0, 0)", "conduction_bottom_at": "zone-boundary point k = (0.5, 0, 0)", "valence_spin_splitting_meV": 0, "valence_spin_splitting_coefficient_α_eV_Å": 0, "conduction_spin_splitting_meV": 0, "conduction_spin_splitting_coefficient_α_eV_Å": 0}, "ground_state": {"method": "r²SCAN+rVV10", "program": "dft", "energy_above_hull_meV_per_atom": 188, "magnetic_order": "none"}, "notes_on_the_results": {"notes": ["Without the coupling, neither edge is a threefold level that lies clear of the other bands, so no split-off energy is given.", "The remaining notes are on the crystal's structure and ground state.", "Its volume ends 6% smaller than in the measured structure from which it began. The calculation leaves out thermal and zero-point expansion."]}, "run_times": {"this_property": ["r²SCAN single point, 2 runs (60 atoms): 9 s (12 k-points) and 23 s (56 k-points) on 16 vCPUs (AMD EPYC).", "r²SCAN single point with band energies, 3 runs (60 atoms, 12 k-points): from 11 s (bands at 10 k-points) to 32 s (bands at 53 k-points) on 16 vCPUs (AMD EPYC), summing to 59 s.", "r²SCAN+SOC single point with band energies (60 atoms, 12 k-points, with a search for the band edges over many further k-points): 42 s on 16 vCPUs (AMD EPYC).", "Together these used 35 vCPU-minutes."]}}